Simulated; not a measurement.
{"formula": "Ni8Ga2Sb", "space_group": "C2/m", "property": "electric field gradients and quadrupole couplings", "method": {"name": "r²SCAN", "program": "our DFT code", "known_error": "In our tests on 74 crystals, 83 quadrupole couplings of various elements lay typically 10% from the measured ones, and within 25% four times in five, though small ones can be far off."}, "notes": ["The gradients are for atoms at rest. Vzz is the tensor's principal value of largest size. A coupling is the size of eQVzz/h, for the isotope's tabulated quadrupole moment Q (Stone, IAEA, INDC(NDS)-0833, 2021). A site's number counts its element's sites in the structure's order.", "Spin–orbit coupling is left out, which can move the gradients at and beside Sb. In our tests it moved some heavy elements' by next to nothing, and Bi's in Bi₂Se₃ by over half.", "The gradient at Ni1, Ni2, Ni3 and Ni4 is less sure than the known error says. In our repeats of gradients over 0.3 × 10²¹ V/m² that passed our other checks, our DFT code's and VASP's sizes differed by over a quarter at 17 of 48 sites of Ni and 12 of 44 of Ir, against 4% of all others."], "caution": "Some of these results are doubtful; see the notes after them.", "values": {"sites": {"Ni1": {"Vzz_1e21_V_per_m2": 1.99, "asymmetry": 0.71, "isotope": "61Ni", "quadrupole_coupling_size_MHz": 7.81, "highest_NQR_line_MHz": 4.22}, "Ni2": {"Vzz_1e21_V_per_m2": 1.89, "asymmetry": 0.52, "isotope": "61Ni", "quadrupole_coupling_size_MHz": 7.41, "highest_NQR_line_MHz": 3.87}, "Ni3": {"Vzz_1e21_V_per_m2": -4.49, "asymmetry": 0.5, "isotope": "61Ni", "quadrupole_coupling_size_MHz": 17.6, "highest_NQR_line_MHz": 9.15}, "Ni4": {"Vzz_1e21_V_per_m2": -2.96, "asymmetry": 0.74, "isotope": "61Ni", "quadrupole_coupling_size_MHz": 11.6, "highest_NQR_line_MHz": 6.3}, "Ga": {"Vzz_1e21_V_per_m2": -3.05, "asymmetry": 0.94, "isotope": "69Ga", "quadrupole_coupling_size_MHz": 12.6, "highest_NQR_line_MHz": 7.18}, "Sb": {"Vzz_1e21_V_per_m2": -6.36, "asymmetry": 0.13, "Vzz_axis": "at 18° to its shortest bond (to Ni)", "isotope": "121Sb", "quadrupole_coupling_size_MHz": 83.5, "highest_NQR_line_MHz": 25.0}}}, "structure": {"cell": {"a": 12.848, "b": 3.679, "c": 5.705, "beta": 106.53}, "sites": [["Ni", "4i", 0.0934, 0, 0.4671], ["Ni", "4i", 0.1817, 0, 0.9175], ["Ni", "4i", 0.3525, 0, 0.7948], ["Ni", "4i", 0.4587, 0, 0.2804], ["Ga", "4i", 0.2813, 0, 0.3451], ["Sb", "2a", 0, 0, 0]], "relaxed_in": "r²SCAN", "starting_structure": "a calculated one from the Alexandria database"}, "ground_state": {"method": "r²SCAN", "program": "our DFT code", "energy_above_hull_meV_per_atom": 70, "magnetic_order": "none"}, "notes_on_the_results": {"notes": ["By Löwdin's projections, Sb's p orbital along the axis of Vzz holds 1.23 electrons, and the two across it 1.20 each on average. These counts move charge from anions to cations, so they compare only between sites with like neighbours, and to about 0.03 electron. In our tests an imbalance of under 0.2 electron followed the gradient poorly.", "At Ni1, Ni2, Ni3, Ni4 and Ga, a coarser mesh of k-points may change the gradient by up to a quarter, or by 0.04 × 10²¹ V/m² where it is small.", "Where the asymmetry is near 1, Vzz's sign and axis say little."]}, "run_times": {"this_property": ["Our DFT code, r²SCAN single point with electric field gradients, 2 runs (11 atoms): 33 s (1,617 k-points) and 44 s (800 k-points) on 16 vCPUs.", "Our DFT code, r²SCAN single point (11 atoms, 800 k-points): 58 s on 16 vCPUs (Intel Xeon).", "Together these used 36 vCPU-minutes."]}}